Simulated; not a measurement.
{"material": "Pbcn W₂C(111) on Fm-3m Cu(100)", "family": "joints between two conductors", "design": {"substrate": "Cu", "film": "W2C", "fit": 1}, "method": "One abrupt interface between two stoichiometric slabs in vacuum, at 0 K, with the film strained to the substrate. Indices are on the axes of each space group's standard setting. Each crystal was relaxed beforehand in r²SCAN+rVV10 in VASP. The learned potential PET-MAD ranked its faces and endings, and with D3 chose the arrangement, and but for magnetic metals and some other magnets set the film's thinning and inner displacements and each slab's far face, which DFT holds as they are. r²SCAN+rVV10 in our DFT code (PAW, 480 eV, dipole correction) relaxed up to 6 Å on each side of the interface, and the same atoms of each slab alone, for up to three pairs of endings. The values are those of the pair with the highest work of separation less the cost of its two cuts, which is the potential's less what the bare slabs gain in DFT.", "check_against_measurements": {"summary": "The works were compared with published values for 30 pairs. The 6 pairs of solid elements, whose values rest on estimated surface energies, were 0.27 J/m² off (root mean square), but the 24 of a metal on a carbide, nitride or boride, mostly measured as liquid drops and then raised by 28% (the median by which the solid metals' calculated surface energies exceed their liquids' measured surface tensions), were 1.3 J/m² too high on average, and their differences hardly beat predicting none (1.15 against 1.26 J/m²). The work functions of 41 faces, nearly all of elements, were 0.31 eV off, and 0.11 eV too low on average. Works between other compounds, and the distance, are unchecked. About a fifth of the library was added after this comparison: most of its magnets, ordered alloys and semimetals, every crystal of over 24 atoms, and those with Pr, Nd or a noble gas.", "properties": {"work of separation": {"bar": "missed, with an error in a change of 1.18 J/m², against a bar of 0.45 and 1.44 for predicting no change", "least_change_taken_as_resolved": "1.45 J/m²"}, "contact potential": {"bar": "missed, with an error in a change of 0.41 eV, against a bar of 0.30 and 0.82 for predicting no change", "least_change_taken_as_resolved": "0.45 eV"}}}, "warnings": ["Nothing tests how far the two crystals would react in time, or whether this interface could be grown. Other faces, endings or oxygen contents can give very different values."], "substrate": {"formula": "Cu", "space_group": "Fm-3m", "lattice_lengths_A": [3.569, 3.569, 3.569], "face": "(100)", "cells_in_the_ending": 1, "outer_planes_before_relaxing": "Cu, Cu at 1.8 Å", "bare_work_function_eV": 4.66}, "film": {"formula": "W2C", "space_group": "Pbcn", "lattice_lengths_A": [4.705, 6.063, 5.194], "face": "(111)", "cells_in_the_ending": 1, "outer_planes_before_relaxing": "W₂, W₂ at 0.9 Å, WC₂ at 1.3 Å, WC₂ at 1.9 Å", "on_the_relaxed_bare_face": "each element's outermost atom lies at a depth of 0.0 Å for W and 0.9 Å for C", "note": "The lattice lengths are the unstrained crystal's, and the bare levels the strained film's.", "bare_work_function_eV": 4.41}, "fit": "1 cell of W₂C(111) on 8 of Cu(100), with [10-1] along [010], in 51.0 Å² and 104 atoms; the film is strained by +4.5% and −0.5% in the plane and −1.4% along its normal", "values": {"work_of_separation_J_per_m2": 3.83, "shortest_distance_across_A": 2.07, "contact_potential_eV": -0.25}, "standard_errors": {}, "definitions": {"work_of_separation_J_per_m2": "The energy to part the interface into two relaxed slabs, with the film still strained.", "shortest_distance_across_A": "The shortest distance between an atom of the substrate and one of the film.", "contact_potential_eV": "The film's work function less the substrate's, on the bare faces that join."}, "search": ["the learned potential PET-MAD, with D3's dispersion, relaxed 30 placings of 3 pairs of endings, and has a work of separation of 3.91 J/m² for this one", "W₂C ends, before relaxing and in one cell of its face, in W₂, W₂ at 0.9 Å, WC₂ at 1.3 Å, WC₂ at 1.9 Å"], "other_endings": ["in the same DFT with W₂C ending in W, W₂ at 0.7 Å, WC₂ at 1.1 Å, WC₂ at 1.7 Å (the cut goes through a plane of W₂, and leaves it partly filled, with W), which ranks 0.29 J/m² behind: contact potential −0.42 eV and work of separation 3.50 J/m², with a bare work function of 4.23 eV for W₂C and C–Cu nearest across (its joined cell's furthest atom, of Cu, moved 1.28 Å; less sure, for a rearranged joined cell)", "in the same DFT with W₂C ending in W₂, WC₂ at 0.5 Å, WC₂ at 1.2 Å, W₂ at 1.6 Å, which ranks 0.60 J/m² behind: contact potential −0.36 eV and work of separation 3.22 J/m², with a bare work function of 4.29 eV for W₂C and C–Cu nearest across (its joined cell's furthest atom, of Cu, moved 0.41 Å)"], "bonding": "shortest distance across 2.07 Å (C–Cu, the film's atom first); contacts within 1.17 times their covalent radii and 0.7 Å of both atoms' shortest: C–Cu 2.0 per nm² at 2.07 Å, W–Cu 31.4 per nm² at 2.42–3.15 Å", "structure": {"cell_A": [[-5.048, 5.048, 0.0], [-2.524, -7.572, 0.0], [0.0, 0.0, 36.0]], "symbols": "Cu Cu Cu Cu Cu Cu Cu Cu Cu Cu Cu Cu Cu Cu Cu Cu Cu Cu Cu Cu Cu Cu Cu Cu Cu Cu Cu Cu Cu Cu Cu Cu Cu Cu Cu Cu Cu Cu Cu Cu Cu Cu Cu Cu Cu Cu Cu Cu Cu Cu Cu Cu Cu Cu Cu Cu W W C C W W C C W W W W W W C C W W C C W W W W W W C C W W C C W W W W W W C C W W C C W W W W", "substrate_atoms": 56, "positions_from_the_learned_potential_A": [[-5.05, -2.53, 6.53], [-3.79, -1.26, 8.25], [-5.05, -2.52, 10.02], [-3.79, -1.26, 11.78], [-5.02, -2.54, 13.55], [-3.74, -1.25, 15.38], [-4.97, -2.36, 17.18], [-5.05, -0.0, 6.53], [-3.79, 1.26, 8.25], [-5.05, 0.0, 10.02], [-3.79, 1.26, 11.78], [-5.05, -0.03, 13.49], [-3.86, 1.16, 15.24], [-4.92, 0.11, 17.35], [-5.05, 2.52, 6.53], [-3.79, 3.78, 8.25], [-5.05, 2.52, 10.02], [-6.31, -3.79, 11.78], [-5.05, 2.54, 13.53], [-6.31, -3.76, 15.33], [-5.18, 2.47, 16.92], [-2.52, -5.05, 6.53], [-1.26, -3.79, 8.25], [-2.52, -5.05, 10.02], [-1.26, -3.79, 11.78], [-2.54, -5.05, 13.53], [-1.28, -3.78, 15.21], [-2.34, -5.04, 16.93], [-2.52, -2.53, 6.53], [-1.26, -1.26, 8.25], [-2.52, -2.52, 10.02], [-1.26, -1.26, 11.78], [-2.54, -2.52, 13.54], [-1.31, -1.24, 15.29], [-2.48, -2.56, 17.27], [-2.52, -0.0, 6.53], [-1.26, 1.26, 8.25], [-2.52, 0.0, 10.02], [-3.79, -6.31, 11.78], [-2.53, -0.01, 13.51], [-1.27, 1.25, 15.21], [-2.45, -0.1, 17.27], [-2.52, 2.52, 6.53], [-3.79, -3.79, 8.25], [-5.05, -5.05, 10.02], [-3.79, -3.79, 11.78], [-2.54, 2.54, 13.55], [-3.79, -3.76, 15.39], [-2.63, 2.3, 16.86], [-5.05, 5.05, 6.53], [-6.31, -1.26, 8.25], [-7.57, -2.52, 10.02], [-6.31, -1.26, 11.78], [-7.55, -2.53, 13.53], [-6.2, -1.25, 15.27], [-2.58, -7.44, 16.94], [-4.5, 3.5, 29.34], [-2.58, -1.28, 29.18], [-4.93, -3.95, 29.31], [-1.17, -2.83, 29.47], [-4.89, 0.69, 28.83], [-2.89, -4.04, 28.7], [-2.7, 0.65, 28.66], [-6.56, -0.62, 28.69], [-5.07, -2.1, 28.35], [-3.09, -6.95, 28.12], [-2.86, 2.41, 27.61], [-0.92, -2.24, 27.28], [-3.2, -0.39, 26.72], [-6.22, -0.11, 26.52], [-1.06, -0.38, 26.32], [-4.86, -1.73, 26.33], [-3.44, -3.33, 26.13], [-6.56, -2.97, 25.78], [-1.35, -3.32, 25.52], [-5.14, -4.55, 25.58], [-3.72, -6.12, 25.34], [-4.24, 1.73, 25.1], [-1.53, -1.47, 24.56], [-4.52, -1.18, 24.33], [-1.79, -4.37, 23.78], [-4.83, -4.09, 23.58], [-4.71, 0.65, 23.33], [-3.45, -5.7, 23.35], [-7.08, -2.24, 23.14], [-2.64, 0.64, 22.76], [-4.98, -2.22, 22.61], [-1.19, -0.92, 22.53], [-4.88, 2.49, 22.33], [-2.83, -2.24, 22.14], [-5.21, -0.42, 21.55], [-3.11, -5.13, 21.39], [-5.45, -3.33, 20.94], [-1.02, -0.47, 20.48], [-3.29, -3.29, 20.42], [-4.6, 2.95, 20.35], [-3.17, 1.28, 20.08], [-1.16, -3.38, 19.81], [-3.63, -6.2, 19.56], [-4.88, 0.12, 19.42], [-3.5, -1.43, 19.46], [-6.6, -1.22, 19.2], [-3.86, -4.33, 18.78], [-3.94, 3.72, 18.61]], "relaxed_positions_A": [[-5.05, -2.53, 6.53], [-3.79, -1.26, 8.25], [-5.05, -2.52, 10.02], [-3.79, -1.26, 11.78], [-5.02, -2.53, 13.58], [-3.72, -1.23, 15.44], [-4.97, -2.37, 17.23], [-5.05, -0.0, 6.53], [-3.79, 1.26, 8.25], [-5.05, 0.0, 10.02], [-3.79, 1.26, 11.78], [-5.04, -0.02, 13.51], [-3.85, 1.17, 15.28], [-4.9, 0.12, 17.45], [-5.05, 2.52, 6.53], [-3.79, 3.78, 8.25], [-5.05, 2.52, 10.02], [-6.31, -3.79, 11.78], [-5.05, 2.54, 13.55], [-6.32, -3.76, 15.36], [-5.21, 2.47, 16.98], [-2.52, -5.05, 6.53], [-1.26, -3.79, 8.25], [-2.52, -5.05, 10.02], [-1.26, -3.79, 11.78], [-2.54, -5.04, 13.55], [-1.27, -3.78, 15.24], [-2.32, -5.02, 16.99], [-2.52, -2.53, 6.53], [-1.26, -1.26, 8.25], [-2.52, -2.52, 10.02], [-1.26, -1.26, 11.78], [-2.54, -2.5, 13.56], [-1.3, -1.22, 15.33], [-2.49, -2.54, 17.33], [-2.52, -0.0, 6.53], [-1.26, 1.26, 8.25], [-2.52, 0.0, 10.02], [-3.79, -6.31, 11.78], [-2.52, -0.0, 13.53], [-1.26, 1.26, 15.26], [-2.41, -0.07, 17.4], [-2.52, 2.52, 6.53], [-3.79, -3.79, 8.25], [-5.05, -5.05, 10.02], [-3.79, -3.79, 11.78], [-2.54, 2.54, 13.57], [-3.78, -3.75, 15.41], [-2.62, 2.35, 16.88], [-5.05, 5.05, 6.53], [-6.31, -1.26, 8.25], [-7.57, -2.52, 10.02], [-6.31, -1.26, 11.78], [-7.54, -2.52, 13.56], [-6.19, -1.23, 15.31], [-2.55, -7.44, 16.97], [-4.55, 3.48, 29.42], [-2.62, -1.3, 29.27], [-4.97, -3.97, 29.39], [-1.22, -2.85, 29.55], [-4.94, 0.67, 28.91], [-2.93, -4.06, 28.78], [-2.74, 0.63, 28.74], [-6.61, -0.64, 28.77], [-5.12, -2.12, 28.43], [-3.14, -6.97, 28.2], [-2.9, 2.39, 27.69], [-0.96, -2.26, 27.36], [-3.24, -0.4, 26.8], [-6.26, -0.13, 26.6], [-1.1, -0.4, 26.4], [-4.9, -1.75, 26.41], [-3.48, -3.34, 26.21], [-6.61, -2.98, 25.86], [-1.4, -3.34, 25.61], [-5.18, -4.56, 25.66], [-3.76, -6.14, 25.42], [-4.28, 1.72, 25.18], [-1.58, -1.49, 24.65], [-4.57, -1.2, 24.41], [-1.82, -4.41, 23.85], [-4.88, -4.14, 23.65], [-4.75, 0.63, 23.39], [-3.49, -5.72, 23.42], [-7.11, -2.25, 23.22], [-2.67, 0.64, 22.85], [-4.98, -2.25, 22.68], [-1.22, -0.94, 22.61], [-4.92, 2.46, 22.4], [-2.87, -2.28, 22.19], [-5.29, -0.45, 21.63], [-3.11, -5.15, 21.45], [-5.46, -3.36, 21.0], [-1.01, -0.48, 20.58], [-3.28, -3.31, 20.46], [-4.61, 2.94, 20.41], [-3.19, 1.28, 20.14], [-1.14, -3.37, 19.85], [-3.62, -6.22, 19.64], [-4.89, 0.1, 19.51], [-3.49, -1.44, 19.52], [-6.61, -1.25, 19.22], [-3.87, -4.36, 18.84], [-3.95, 3.7, 18.65]], "largest_force_eV_per_A": 0.076}, "run_times": ["structure search with the learned potential PET-MAD and D3 (104 atoms): 166 s on 16 vCPUs (AMD EPYC).", "r²SCAN+rVV10 relaxation of a slab in our DFT code, 7 runs (48 to 104 atoms): 77 to 557 s each on 16 vCPUs (AMD EPYC, Intel Xeon).", "r²SCAN+rVV10 single point of a slab in our DFT code, 7 runs (48 to 104 atoms): 50 to 1,055 s each on 16 vCPUs (AMD EPYC, Intel Xeon)."]}